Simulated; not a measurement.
{"formula": "NbCoNiRh", "space_group": "Pmmm", "property": "magnetic moments under pressure", "method": {"name": "r²SCAN, from cells of slightly less and more volume with the shape and atoms relaxed, at 0 K", "program": "dft", "known_error": "In our tests of r²SCAN on three strongly magnetic metals, the net moment's fall with pressure was within 12% of the measured one in two of them, but three times too small in YFe₂, and in 29 crystals whose d ln m/d ln V was 1 or more, another meta-GGA found no magnetic order in half, and typically differed by a factor of two in the rest."}, "notes": ["The remaining notes are on the crystal's structure and ground state.", "r²SCAN puts the magnetic metals Cr, Fe and Co too low in energy beside many of their compounds, so one that has been made can seem unstable, most of all where that element is among its competing phases.", "r²SCAN can give a metal moments that are too large, or that the real one lacks, and can choose the wrong order."], "values": {"log_moment_slope_with_log_volume": 2.07, "hydrostatic_bulk_modulus_GPa": 235}, "structure": {"cell": {"a": 3.669, "b": 3.73, "c": 3.77}, "sites": [["Nb", "1a", 0, 0, 0], ["Co", "1f", 0.5, 0.5, 0], ["Ni", "1g", 0, 0.5, 0.5], ["Rh", "1d", 0.5, 0, 0.5]], "relaxed_in": "r²SCAN", "starting_structure": "a calculated one from the Alexandria database"}, "ground_state": {"method": "r²SCAN", "program": "dft", "energy_above_hull_meV_per_atom": 19, "magnetic_order": "ferromagnetic"}, "notes_on_the_results": {"notes": ["With 2% less and more volume (steps of 0.02 in ln V), and the shape and atoms relaxed, in the same magnetic order, the pressure changes by +4.92 and −4.46 GPa, which is a bulk modulus of 235 GPa. Each 1% of volume changes a by 0.35%, b by 0.37% and c by 0.28%.", "The integral of the spin density's size, which is 0.50 μB per atom, changes by −4.06% when squeezed and by +4.21% when stretched, so d ln m/d ln V is 2.07. The net moment changes by −0.008 and +0.008 μB per formula unit."]}, "run_times": {"this_property": ["r²SCAN relaxation in a fixed cell, 6 runs (4 atoms, 4,056 k-points, spin-polarised, 1 step): 25 to 40 s each on 16 vCPUs (Intel Xeon), summing to 3.0 min."]}}